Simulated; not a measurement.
{"formula": "C15H16N2O4", "space_group": "P-1", "property": "relaxed structure and formation energy", "method": {"name": "r²SCAN+rVV10", "program": "dft", "known_error": "On molecular and organic crystals with hydrogen in our tests, none with a Hubbard U, it put 14 formation energies 0.1 eV per atom below their measured enthalpies, and made volumes 5% too small, on average. Its competing phases and elements may have used any of our builds. Put on one zero, their energies agreed within 0.13 meV per atom in nine of ten, but about one magnetic run in fifty ended in another state."}, "notes": ["The hull is built from a list of measured and predicted phases of these elements, in the same method. Most of those were relaxed by a learned potential and then loosely by DFT, which in a few left the potential's cell as it was.", "The formation energy leaves out zero-point energy, which matters with so much hydrogen, and in our tests those of compounds rich in N–H bonds lay 0.06 to 0.19 eV per atom below their measured enthalpies.", "The cohesive energy is relative to free atoms, and not to free molecules.", "An organic compound can lie far above the hull and still keep, since its bonds change only over high barriers.", "The groups are judged by their atoms' distances, and leave out bonds to metals.", "A label such as C1 counts that element's sites, in the structure's order.", "The formation energy is relative to graphite, H₂ molecules, O₂ molecules and N₂ molecules.", "Our list of phases has no other structure of this formula, so none was compared.", "In a crystal of molecules, the gap in r²SCAN+rVV10 was typically 35 to 45% narrower than by G₀W₀ in our tests."], "structure": {"cell": {"a": 5.237, "b": 10.982, "c": 11.508, "alpha": 79.2, "beta": 81.87, "gamma": 80.09}, "sites": [["C", "2i", 0.023, 0.4695, 0.1792], ["C", "2i", 0.0564, 0.4183, 0.307], ["C", "2i", 0.0804, 0.7162, 0.5147], ["C", "2i", 0.0906, 0.0736, 0.1869], ["C", "2i", 0.1093, 0.6644, 0.6321], ["C", "2i", 0.1051, 0.011, 0.303], ["C", "2i", 0.2455, 0.4471, 0.3669], ["C", "2i", 0.2346, 0.2284, 0.011], ["C", "2i", 0.2615, 0.3903, 0.4844], ["C", "2i", 0.2564, 0.1609, 0.136], ["C", "2i", 0.2872, 0.0343, 0.37], ["C", "2i", 0.3762, 0.2292, 0.794], ["C", "2i", 0.424, 0.1635, 0.9188], ["C", "2i", 0.4406, 0.1827, 0.2034], ["C", "2i", 0.4557, 0.1197, 0.3194], ["H", "2i", 0.0282, 0.0551, 0.6591], ["H", "2i", 0.0519, 0.9444, 0.8652], ["H", "2i", 0.0359, 0.2337, 0.9901], ["H", "2i", 0.127, 0.2607, 0.677], ["H", "2i", 0.2084, 0.7793, 0.463], ["H", "2i", 0.2099, 0.5422, 0.0225], ["H", "2i", 0.217, 0.812, 0.1363], ["H", "2i", 0.2563, 0.6878, 0.6778], ["H", "2i", 0.2792, 0.3237, 0.0013], ["H", "2i", 0.2962, 0.9874, 0.4614], ["H", "2i", 0.3744, 0.5142, 0.3252], ["H", "2i", 0.3963, 0.5127, 0.1426], ["H", "2i", 0.405, 0.4081, 0.536], ["H", "2i", 0.3849, 0.0667, 0.9264], ["H", "2i", 0.4001, 0.8628, 0.6293], ["H", "2i", 0.4275, 0.7505, 0.8358], ["O", "2i", 0.1437, 0.2231, 0.7668], ["O", "2i", 0.184, 0.5356, 0.8598], ["O", "2i", 0.318, 0.836, 0.0603], ["O", "2i", 0.4587, 0.7182, 0.2733], ["N", "2i", 0.1026, 0.3104, 0.5425], ["N", "2i", 0.223, 0.5167, 0.1117]], "relaxed_in": "r²SCAN+rVV10", "before_relaxation": {"source": "a measured one from the Crystallography Open Database", "space_group": "P-1", "cell": {"a": 5.34, "b": 11.391, "c": 11.613, "alpha": 78.85, "beta": 82.06, "gamma": 81.08}, "sites": [["C", "2i", 0.023, 0.4661, 0.1792], ["C", "2i", 0.0568, 0.416, 0.3073], ["C", "2i", 0.0763, 0.7142, 0.5147], ["C", "2i", 0.0992, 0.0747, 0.1829], ["C", "2i", 0.1046, 0.6649, 0.6319], ["C", "2i", 0.111, 0.012, 0.298], ["C", "2i", 0.2409, 0.4456, 0.366], ["C", "2i", 0.2428, 0.2278, 0.0098], ["C", "2i", 0.2566, 0.3913, 0.4834], ["C", "2i", 0.2617, 0.16, 0.1342], ["C", "2i", 0.2874, 0.0338, 0.365], ["C", "2i", 0.3779, 0.2332, 0.794], ["C", "2i", 0.4252, 0.1686, 0.918], ["C", "2i", 0.4395, 0.1806, 0.2026], ["C", "2i", 0.4516, 0.1178, 0.317], ["H", "2i", 0.0023, 0.0456, 0.6696], ["H", "2i", 0.0217, 0.9412, 0.863], ["H", "2i", 0.0659, 0.233, 0.9908], ["H", "2i", 0.133, 0.258, 0.685], ["H", "2i", 0.1882, 0.7694, 0.4735], ["H", "2i", 0.206, 0.533, 0.031], ["H", "2i", 0.226, 0.812, 0.133], ["H", "2i", 0.233, 0.6864, 0.6699], ["H", "2i", 0.2804, 0.3111, 0.0052], ["H", "2i", 0.2961, 0.9914, 0.4436], ["H", "2i", 0.3535, 0.5015, 0.3271], ["H", "2i", 0.359, 0.515, 0.139], ["H", "2i", 0.3837, 0.4109, 0.5236], ["H", "2i", 0.3959, 0.0825, 0.9268], ["H", "2i", 0.4261, 0.8675, 0.6372], ["H", "2i", 0.4467, 0.7619, 0.8293], ["O", "2i", 0.1511, 0.2241, 0.7669], ["O", "2i", 0.1783, 0.5403, 0.8591], ["O", "2i", 0.3212, 0.8285, 0.0613], ["O", "2i", 0.4647, 0.7134, 0.2725], ["N", "2i", 0.1015, 0.3128, 0.5425], ["N", "2i", 0.2176, 0.5127, 0.1126]]}}, "values": {"formation_energy_eV_per_atom": -0.277, "energy_above_hull_meV_per_atom": 169, "cohesive_energy_eV_per_atom": 4.98, "band_gap_eV": 2.78, "gap_is_direct": false, "least_direct_gap_eV": 2.8, "density_g_per_cm3": 1.5, "volume_Å3_per_atom": 8.6, "magnetic_order": "none", "covalent_groups_of_non_metals_per_formula_unit": {"C6H6N2O": 1, "C9H10O3": 1}, "dimensions_of_bonding": 0, "is_polar": false, "nearest_neighbours_Å": {"H–O": 0.97, "H–N": 1.01, "C–H": 1.08, "C–O": 1.22, "C–N": 1.33, "C–C": 1.38}, "neighbours": {"C1": "1 O at 1.24 Å, 1 N at 1.33 Å (O–C–N 123°) and 1 C at 1.50 Å", "C2 and C10": "3 C at 1.39 to 1.50 Å", "C3 and C9": "1 H at 1.08 Å, 1 N at 1.34 Å and 1 C at 1.38 to 1.39 Å (N–C–C 122 to 123°)", "C4, C5, C6, C7, C11, C14 and C15": "1 H at 1.08 to 1.09 Å and 2 C at 1.38 to 1.40 Å (C–C–C 118 to 121°)", "C8": "2 H at 1.09 Å (109° apart) and 2 C at 1.50 and 1.54 Å (C–C–C 113°)", "C12": "2 O at 1.22 and 1.32 Å (124° apart) and 1 C at 1.52 Å", "C13": "1 H at 1.10 Å, 1 O at 1.41 Å and 2 C at 1.52 and 1.54 Å", "H1, H2, H3, H5, H8, H9, H10, H11, H13, H14, H15 and H16": "1 C at 1.08 to 1.10 Å", "H4": "1 O at 1.05 Å, facing 1 N at 1.56 Å (O–H···N 177°)", "H6": "1 N at 1.02 Å, facing 1 O at 1.91 Å (N–H···O 162°)", "H7": "1 O at 0.97 Å, facing 1 O at 2.11 Å (O–H···O 149°)", "H12": "1 N at 1.01 Å, facing 1 O at 2.17 Å (N–H···O 154°)", "O1 and O3": "1 H at 0.97 to 1.05 Å and 1 C at 1.32 to 1.41 Å", "O2 and O4": "1 C at 1.22 to 1.24 Å", "N1": "2 C at 1.34 Å (119° apart)", "N2": "2 H at 1.01 and 1.02 Å (119° apart) and 1 C at 1.33 Å"}, "lowest_mixture_of_other_formulas": [{"formula": "C", "share_of_atoms": 0.392}, {"formula": "NH3·H2O", "space_group": "Pbca", "share_of_atoms": 0.378, "formation_energy_eV_per_atom": -0.675}, {"formula": "H2O", "space_group": "R-3", "share_of_atoms": 0.162, "formation_energy_eV_per_atom": -1.067, "structure_is_from": "the Materials Project"}, {"formula": "CH4", "space_group": "I-43m", "share_of_atoms": 0.068, "formation_energy_eV_per_atom": -0.258, "structure_is_from": "the Materials Project"}], "energy_above_that_mixture_meV_per_atom": 169}, "measured": ["Measured at 173 K: a = 5.340 Å, b = 11.391 Å, c = 11.613 Å, α = 78.85°, β = 82.06° and γ = 81.08° (Scowen et al., CrystEngComm, 2020; COD 7240320). The relaxed volume is 6.5% smaller. In the measured cell, the relaxed fractional coordinates put every atom but H within 0.09 Å of its measured place, and every H within 0.21 Å. A measured place of H is often rough, above all where it was found with X-rays, which hardly see H and put it too near the atom that it is bonded to."], "notes_on_the_results": {"notes": ["DFT reaches this structure both by itself and after a learned potential has taken the relaxation's first steps. No distortion of lower symmetry was looked for, except any that an order of spins or orbitals brings, so the crystal may be unstable against one.", "Its volume ends 6% smaller than in the measured structure from which it began. The calculation leaves out thermal and zero-point expansion.", "The strongest bonds, judged by their lengths, form separate C₉H₁₀O₃ and C₆H₆ON₂ groups, and the shortest contact between those is H–N at 1.56 Å. Between atoms other than H it is O–N at 2.60 Å.", "No moments survive from a start with parallel spins.", "The band gap is indirect, from the zone-boundary point k = (0.5, 0.5, 0) to the zone-boundary point k = (0.5, 0, 0.5). The least direct gap lies at the zone-boundary point k = (0.5, 0, 0.5). Here k is in the reciprocal axes of the conventional cell."]}, "run_times": {"relaxation_and_ground_state": ["The learned potential PET-MAD, first guess at the structure, which DFT may not use (74 atoms): 58 s on 4 vCPUs (AMD EPYC).", "r²SCAN+rVV10 single point, 2 runs (74 atoms, 16 k-points, spin-polarised): 14 s each on 16 vCPUs (AMD EPYC).", "r²SCAN+rVV10 relaxation, 5 runs (74 atoms): from 14 s (16 k-points, 2 steps) to 77 s (72 k-points, 2 steps) on 16 vCPUs, summing to 3.0 min.", "r²SCAN+rVV10 single point with band energies, 2 runs (74 atoms, 16 k-points): 16 s (bands at 46 k-points) and 33 s (bands at 75 k-points) on 16 vCPUs.", "Together these used 73 vCPU-minutes."]}}